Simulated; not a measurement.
{"formula": "Ti2RuIr", "space_group": "Fm-3m", "property": "Bader charges", "method": {"name": "r²SCAN, with Bader's analysis of the density", "program": "our DFT code", "known_error": "In our tests on over 100 crystals, our DFT code's and VASP's mean charges of an element differed by 0.01 e in the median, and by about 0.3 e at most, in perchlorates, where our DFT code's match a calculation with all the electrons."}, "notes": ["A Bader charge is not an oxidation state: in a salt it's usually smaller, and in an alloy it also counts how the atoms share the space.", "Our own script averages the atoms' charges, and gives any maximum of the density on a bond between two like atoms of a non-metal or metalloid to those atoms.", "Electrons between the atoms, as in an electride, count as an atom's unless the density has a maximum there.", "The values leave out spin–orbit coupling."], "caution": "The crystal's structure or ground state is in some doubt; see the notes after the results.", "structure": {"cell": {"a": 6.159}, "sites": [["Ti", "8c", 0.25, 0.25, 0.25], ["Ru", "4a", 0, 0, 0], ["Ir", "4b", 0.5, 0.5, 0.5]], "relaxed_in": "r²SCAN", "starting_structure": "a calculated one from the Materials Project"}, "values": {"mean_charges_e": {"Ti": 1.5, "Ru": -1.07, "Ir": -1.93}, "mean_basin_volumes_Å3": {"Ti": 9.0, "Ru": 18.5, "Ir": 22.0}}, "ground_state": {"method": "r²SCAN", "program": "our DFT code", "energy_above_hull_meV_per_atom": 35, "magnetic_order": "ferromagnetic", "kind_of_order_is_decided_in_this_method": false}, "notes_on_the_results": {"notes": ["The remaining notes are on the crystal's structure and ground state.", "The magnetic order is undecided, since the lowest states are too close to rank with confidence. DFT often gives a metal weak moments that the real one lacks, so this one's may not be real."]}, "run_times": {"this_property": ["Our DFT code, r²SCAN single point with Bader charges (4 atoms, 15×15×15 k-mesh, spin-polarised): 36 s on 4 vCPUs (AMD EPYC)."]}}